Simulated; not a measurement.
{"series": "recombinative desorption, as the site's atoms change (reaction: NH₂* + H* → NH₃(g); crystal: GaN; face: (0001); cover of the other sites: H; site: two neighbouring top atoms)", "what_changes": "the site's atoms", "about": "These values are gathered from the members' own records, and the series may have further members that aren't given here. A pair of members is compared in the methods that have both. The methods disagree on it if two put it in opposite orders, each by more than any stated margin, and it's otherwise too close to tell if one is within that margin. Signs are counted likewise. A percentage is null where the mean size is within the margin. Agreement between methods doesn't show that they're right.", "quantities": [{"quantity": "the barrier from the lowest earlier minimum on the surface to the saddle, in eV", "methods_and_checks": ["Plane-wave PAW DFT on slabs in the DFT code, with no zero-point terms. A learned potential proposed the structures, r²SCAN+rVV10 converged them, and any other method is a single point on those. This sort of step missed our check against measurements. Against 6 measured barriers to the desorption of H₂ from Si, Ge and diamond, and of HCl and HBr from Ge, with zero-point terms added and the lowest of our mechanisms for each, r²SCAN+rVV10 was off by 0.33 eV on average (15% of their mean size), and too high in 4. On the same structures the error was 0.34 eV (15%) in HSE06-D3(BJ), 0.43 eV (19%) in rev-vdW-DF2, 0.49 eV (21%) in RPBE. Of 8 differences over 0.3 eV between those cases, r²SCAN+rVV10 had the right sign in 8, and was off by 0.63 eV (39%) on average. Most of the references rest on desorption peaks with an assumed prefactor, and are uncertain by about 15%. The largest misses, on diamond, are each for one mechanism. RPBE has no dispersion term, so can put a state that dispersion binds, as it does a large adsorbed molecule, far too high. The methods' agreement is therefore also counted without it."], "members": [{"member": "at two neighbouring top atoms (Al–NH₂ and Ga–H), with one top atom in four uncovered", "note": "Its own record lists a doubt.", "r²SCAN+rVV10": 1.52, "HSE06-D3(BJ)": 1.6, "rev-vdW-DF2": 1.34, "RPBE": 1.3}, {"member": "at two neighbouring top atoms (B–NH₂ and Ga–H), with one top atom in four uncovered", "note": "Its own record lists a doubt.", "r²SCAN+rVV10": 1.4, "HSE06-D3(BJ)": 1.47, "rev-vdW-DF2": 1.21, "RPBE": 1.26, "ωB97M-V": 1.69}, {"member": "at two neighbouring top atoms (Ga–NH₂ and Ga–H), with one top atom in four uncovered", "note": "Its own record lists a doubt.", "r²SCAN+rVV10": 1.62, "HSE06-D3(BJ)": 1.69, "rev-vdW-DF2": 1.44, "RPBE": 1.4, "ωB97M-V": 1.89}, {"member": "at two neighbouring top atoms (In–NH₂ and Ga–H), with one top atom in four uncovered", "note": "Its own record lists a doubt.", "r²SCAN+rVV10": 2.04, "HSE06-D3(BJ)": 2.11, "rev-vdW-DF2": 1.83, "RPBE": 1.84}, {"member": "at two neighbouring top atoms (Sc–NH₂ and Ga–H), with one top atom in four uncovered", "note": "Its own record lists a doubt.", "r²SCAN+rVV10": 2.23, "HSE06-D3(BJ)": 2.27, "rev-vdW-DF2": 1.96, "RPBE": 1.87, "ωB97M-V": 2.52}], "agreement": {"margin": 0.03, "all methods but RPBE": {"on_each_member's_sign": {"agree": 5, "disagree": 0}, "on_each_pair's_order": {"agree": 10, "disagree": 0}}, "all methods": {"on_each_member's_sign": {"agree": 5, "disagree": 0}, "on_each_pair's_order": {"agree": 9, "disagree": 0, "too_close_to_tell": 1}}, "HSE06-D3(BJ) against r²SCAN+rVV10": {"on_each_member's_sign": {"agree": 5, "disagree": 0}, "on_each_pair's_order": {"agree": 10, "disagree": 0}, "mean_difference": 0.066, "mean_absolute_difference_as_percent_of_the_mean_size": 3.7, "mean_absolute_difference_in_changes_between_members_as_percent_of_their_mean_size": 3.7}, "rev-vdW-DF2 against r²SCAN+rVV10": {"on_each_member's_sign": {"agree": 5, "disagree": 0}, "on_each_pair's_order": {"agree": 10, "disagree": 0}, "mean_difference": -0.206, "mean_absolute_difference_as_percent_of_the_mean_size": 11.7, "mean_absolute_difference_in_changes_between_members_as_percent_of_their_mean_size": 9.6}, "ωB97M-V against r²SCAN+rVV10": {"on_each_member's_sign": {"agree": 3, "disagree": 0}, "on_each_pair's_order": {"agree": 3, "disagree": 0}, "mean_difference": 0.283, "mean_absolute_difference_as_percent_of_the_mean_size": 16.2, "mean_absolute_difference_in_changes_between_members_as_percent_of_their_mean_size": 2.4}, "RPBE against r²SCAN+rVV10": {"on_each_member's_sign": {"agree": 5, "disagree": 0}, "on_each_pair's_order": {"agree": 9, "disagree": 0, "too_close_to_tell": 1}, "mean_difference": -0.228, "mean_absolute_difference_as_percent_of_the_mean_size": 12.9, "mean_absolute_difference_in_changes_between_members_as_percent_of_their_mean_size": 21.1}}}, {"quantity": "the largest rise on the whole way from the reactants to the products, any desorption included, in eV", "methods_and_checks": ["Plane-wave PAW DFT on slabs in the DFT code, with no zero-point terms. A learned potential proposed the structures, r²SCAN+rVV10 converged them, and any other method is a single point on those. This sort of step missed our check against measurements. Against 6 measured barriers to the desorption of H₂ from Si, Ge and diamond, and of HCl and HBr from Ge, with zero-point terms added and the lowest of our mechanisms for each, r²SCAN+rVV10 was off by 0.33 eV on average (15% of their mean size), and too high in 4. On the same structures the error was 0.34 eV (15%) in HSE06-D3(BJ), 0.43 eV (19%) in rev-vdW-DF2, 0.49 eV (21%) in RPBE. Of 8 differences over 0.3 eV between those cases, r²SCAN+rVV10 had the right sign in 8, and was off by 0.63 eV (39%) on average. Most of the references rest on desorption peaks with an assumed prefactor, and are uncertain by about 15%. The largest misses, on diamond, are each for one mechanism. RPBE has no dispersion term, so can put a state that dispersion binds, as it does a large adsorbed molecule, far too high. The methods' agreement is therefore also counted without it."], "members": [{"member": "at two neighbouring top atoms (Al–NH₂ and Ga–H), with one top atom in four uncovered", "note": "Its own record lists a doubt.", "r²SCAN+rVV10": 3.3, "HSE06-D3(BJ)": 3.3, "rev-vdW-DF2": 2.86, "RPBE": 2.31}, {"member": "at two neighbouring top atoms (B–NH₂ and Ga–H), with one top atom in four uncovered", "note": "Its own record lists a doubt.", "r²SCAN+rVV10": 2.27, "HSE06-D3(BJ)": 2.27, "rev-vdW-DF2": 1.86, "RPBE": 1.26, "ωB97M-V": 2.24}, {"member": "at two neighbouring top atoms (Ga–NH₂ and Ga–H), with one top atom in four uncovered", "note": "Its own record lists a doubt.", "r²SCAN+rVV10": 2.86, "HSE06-D3(BJ)": 2.95, "rev-vdW-DF2": 2.64, "RPBE": 2.05, "ωB97M-V": 3.11}, {"member": "at two neighbouring top atoms (In–NH₂ and Ga–H), with one top atom in four uncovered", "note": "Its own record lists a doubt.", "r²SCAN+rVV10": 2.18, "HSE06-D3(BJ)": 2.15, "rev-vdW-DF2": 1.83, "RPBE": 1.84}, {"member": "at two neighbouring top atoms (Sc–NH₂ and Ga–H), with one top atom in four uncovered", "note": "Its own record lists a doubt.", "r²SCAN+rVV10": 3.18, "HSE06-D3(BJ)": 3.2, "rev-vdW-DF2": 2.75, "RPBE": 2.19, "ωB97M-V": 3.34}], "agreement": {"margin": 0.03, "all methods but RPBE": {"on_each_member's_sign": {"agree": 5, "disagree": 0}, "on_each_pair's_order": {"agree": 9, "disagree": 0, "too_close_to_tell": 1}}, "all methods": {"on_each_member's_sign": {"agree": 5, "disagree": 0}, "on_each_pair's_order": {"agree": 9, "disagree": 1}}, "HSE06-D3(BJ) against r²SCAN+rVV10": {"on_each_member's_sign": {"agree": 5, "disagree": 0}, "on_each_pair's_order": {"agree": 10, "disagree": 0}, "mean_difference": 0.016, "mean_absolute_difference_as_percent_of_the_mean_size": 1.0, "mean_absolute_difference_in_changes_between_members_as_percent_of_their_mean_size": 8.3}, "rev-vdW-DF2 against r²SCAN+rVV10": {"on_each_member's_sign": {"agree": 5, "disagree": 0}, "on_each_pair's_order": {"agree": 9, "disagree": 0, "too_close_to_tell": 1}, "mean_difference": -0.37, "mean_absolute_difference_as_percent_of_the_mean_size": 13.4, "mean_absolute_difference_in_changes_between_members_as_percent_of_their_mean_size": 16.5}, "ωB97M-V against r²SCAN+rVV10": {"on_each_member's_sign": {"agree": 3, "disagree": 0}, "on_each_pair's_order": {"agree": 3, "disagree": 0}, "mean_difference": 0.127, "mean_absolute_difference_as_percent_of_the_mean_size": 5.3, "mean_absolute_difference_in_changes_between_members_as_percent_of_their_mean_size": 30.8}, "RPBE against r²SCAN+rVV10": {"on_each_member's_sign": {"agree": 5, "disagree": 0}, "on_each_pair's_order": {"agree": 9, "disagree": 1}, "mean_difference": -0.828, "mean_absolute_difference_as_percent_of_the_mean_size": 30.0, "mean_absolute_difference_in_changes_between_members_as_percent_of_their_mean_size": 48.3}}}, {"quantity": "the reaction energy, in eV", "methods_and_checks": ["Plane-wave PAW DFT on slabs in the DFT code, with no zero-point terms. A learned potential proposed the structures, r²SCAN+rVV10 converged them, and any other method is a single point on those. This sort of step missed our check against measurements. Against 6 measured barriers to the desorption of H₂ from Si, Ge and diamond, and of HCl and HBr from Ge, with zero-point terms added and the lowest of our mechanisms for each, r²SCAN+rVV10 was off by 0.33 eV on average (15% of their mean size), and too high in 4. On the same structures the error was 0.34 eV (15%) in HSE06-D3(BJ), 0.43 eV (19%) in rev-vdW-DF2, 0.49 eV (21%) in RPBE. Of 8 differences over 0.3 eV between those cases, r²SCAN+rVV10 had the right sign in 8, and was off by 0.63 eV (39%) on average. Most of the references rest on desorption peaks with an assumed prefactor, and are uncertain by about 15%. The largest misses, on diamond, are each for one mechanism. RPBE has no dispersion term, so can put a state that dispersion binds, as it does a large adsorbed molecule, far too high. The methods' agreement is therefore also counted without it."], "members": [{"member": "at two neighbouring top atoms (Al–NH₂ and Ga–H), with one top atom in four uncovered", "note": "Its own record lists a doubt.", "r²SCAN+rVV10": 3.3, "HSE06-D3(BJ)": 3.3, "rev-vdW-DF2": 2.86, "RPBE": 2.31}, {"member": "at two neighbouring top atoms (B–NH₂ and Ga–H), with one top atom in four uncovered", "note": "Its own record lists a doubt.", "r²SCAN+rVV10": 2.27, "HSE06-D3(BJ)": 2.27, "rev-vdW-DF2": 1.86, "RPBE": 1.23, "ωB97M-V": 2.24}, {"member": "at two neighbouring top atoms (Ga–NH₂ and Ga–H), with one top atom in four uncovered", "note": "Its own record lists a doubt.", "r²SCAN+rVV10": 2.86, "HSE06-D3(BJ)": 2.95, "rev-vdW-DF2": 2.64, "RPBE": 2.05, "ωB97M-V": 3.11}, {"member": "at two neighbouring top atoms (In–NH₂ and Ga–H), with one top atom in four uncovered", "note": "Its own record lists a doubt.", "r²SCAN+rVV10": 2.18, "HSE06-D3(BJ)": 2.15, "rev-vdW-DF2": 1.75, "RPBE": 1.14}, {"member": "at two neighbouring top atoms (Sc–NH₂ and Ga–H), with one top atom in four uncovered", "note": "Its own record lists a doubt.", "r²SCAN+rVV10": 3.18, "HSE06-D3(BJ)": 3.2, "rev-vdW-DF2": 2.75, "RPBE": 2.19, "ωB97M-V": 3.34}], "agreement": {"margin": 0.03, "all methods but RPBE": {"on_each_member's_sign": {"agree": 5, "disagree": 0}, "on_each_pair's_order": {"agree": 10, "disagree": 0}}, "all methods": {"on_each_member's_sign": {"agree": 5, "disagree": 0}, "on_each_pair's_order": {"agree": 10, "disagree": 0}}, "HSE06-D3(BJ) against r²SCAN+rVV10": {"on_each_member's_sign": {"agree": 5, "disagree": 0}, "on_each_pair's_order": {"agree": 10, "disagree": 0}, "mean_difference": 0.016, "mean_absolute_difference_as_percent_of_the_mean_size": 1.0, "mean_absolute_difference_in_changes_between_members_as_percent_of_their_mean_size": 8.3}, "rev-vdW-DF2 against r²SCAN+rVV10": {"on_each_member's_sign": {"agree": 5, "disagree": 0}, "on_each_pair's_order": {"agree": 10, "disagree": 0}, "mean_difference": -0.386, "mean_absolute_difference_as_percent_of_the_mean_size": 14.0, "mean_absolute_difference_in_changes_between_members_as_percent_of_their_mean_size": 14.6}, "ωB97M-V against r²SCAN+rVV10": {"on_each_member's_sign": {"agree": 3, "disagree": 0}, "on_each_pair's_order": {"agree": 3, "disagree": 0}, "mean_difference": 0.127, "mean_absolute_difference_as_percent_of_the_mean_size": 5.3, "mean_absolute_difference_in_changes_between_members_as_percent_of_their_mean_size": 30.8}, "RPBE against r²SCAN+rVV10": {"on_each_member's_sign": {"agree": 5, "disagree": 0}, "on_each_pair's_order": {"agree": 10, "disagree": 0}, "mean_difference": -0.974, "mean_absolute_difference_as_percent_of_the_mean_size": 35.3, "mean_absolute_difference_in_changes_between_members_as_percent_of_their_mean_size": 16.2}}}]}